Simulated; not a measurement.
{"film": "amorphous SiO₂", "gas": "HCl", "bond": "Si–O", "reaction": "Si–O + HCl → Si–Cl + H–O", "method": "Plane-wave PAW DFT in VASP 6.6.1, at Γ, in fixed periodic cells with one molecule and no spin. The learned potential PET-MAD, with D3(BJ), proposed paths from each bond's roomiest sides, chose the bonds that DFT repeats, and chose the optimiser's steps. r²SCAN+rVV10 converged every minimum and saddle on its own forces at 400 eV, and relaxed down both sides of each saddle. Vibrations, and the energies that an outcome or a doubt quotes, are also at those settings. The other energies are single points at those structures, at 600 eV and with harder PAW datasets for most non-metals, in r²SCAN+rVV10, r²SCAN, rev-vdW-DF2 and PBE0-D3(BJ), of which the last three may prefer other structures. The top and the products were also tried as a triplet and with opposed spins, in r²SCAN+rVV10.", "cells": "The film is modelled by 6 periodic cells, with no surface, which were chosen from 12 for a low energy, a wide gap and few dangling bonds. First the learned potential PET-MAD-S 1.6 quenched them from the melt at a median of about 80 K/ps, with springs to keep hot anions from pairing. r²SCAN, in an earlier build of our DFT code, then aged each by keeping whichever of over 100 local disturbances lowered it, and r²SCAN+rVV10 relaxed it to zero stress. This record uses 3 of them, with their atoms relaxed again in VASP.", "atoms_in_a_cell": {"O": 72, "Si": 36}, "check_against_measurements": "These reactions missed our check against the literature, which is thin, and covers only H₂O and H₂ at Si–O, Ge–O, Si–Si and Si–N. With zero-point energies, r²SCAN+rVV10's lowest energies of reaction were 0.5 to 1.6 eV under four measured enthalpies, in silica, a sodium silicate and amorphous silicon, with one sign right. That mean error of 1.1 eV, or 530% of their size, misses both our first mark of 35% and the looser 0.3 eV that replaced it. Looking afterwards, we found each measured value between our lowest and typical ones, so these quickly made cells' most strained bonds are probably weaker than those that such measurements see. Only two of three measured orders were right, as H₂ came out harder to free from silicon than from its nitride. Two barriers met their mark of 25% on average, which says little: H₂'s release from silicon was 36% too high, and SiO₂'s typical barrier for H₂O matched a value that a model only extrapolates from the growth of cracks.", "known_errors": "In 14 such reactions of small molecules, all four functionals put the top too low against CCSD(T), by 0.16 to 0.23 eV on average (12 to 18%). So their agreement doesn't bound the error, and a rate may be 10³ to 10⁴ times too high at 25 °C, though tunnelling would raise the true one. Their energies of reaction were 0.03 to 0.05 eV off (4 to 8%). At 26 bonds in films, none of them a sulphide or selenide, our second DFT code agreed in r²SCAN+rVV10 to about 0.01 eV (1 to 2%). So did a 2×2×2 mesh, but for In₂O₃ and silicon's Si–Si, where it was 0.05 to 0.08 eV higher (3 to 13%). The search can miss the molecule's lowest pose near a bond, which leaves a barrier too low. The rest is by the learned potential. In a cell twice as wide, tops moved by 0.05 eV on average (3%) and products by 0.08 eV (13%), mostly down. The choice of random bonds leaves a typical value unsure by about 0.2 eV (11% of a top, and 27% of an energy of reaction), and a lowest value depends on these cells' few most strained bonds. In eight cases of silicon's compounds with no metal, a search with twice the effort moved no lowest or median top or energy of reaction by over 0.07 eV (7% of their mean size).", "definitions": "The molecule H–Y splits across one of the film's bonds M–X, to give M–Y and X–H. Here M is Si, X is O, and Y is the molecule's Cl. Energies over the free gas include the strain of making room in a cell of fixed volume, which a surface would spare, and which can outweigh the bonds' own energies in a dense film or for a large molecule. The molecule reacts alone, inside the film. A second molecule, a surface, a charge or a radical can lower the barrier greatly. Other reactions, as where H goes to an atom that isn't bonded to M, weren't searched, and may be easier or end lower. These products too may lie lower once they have moved further apart. The top is the path's highest saddle, and the barrier counts from the lowest minimum found before it, which is usually the intact molecule near the bond or bound to M. Its way through the film to that minimum isn't included, and may be the slower step. The potential also proposed other forms of the molecule and of the products near the path's two ends, and the ways between those and the path weren't followed. The energy of reaction is that of the products' lowest form found. Where the film relaxed lower once the gas was taken away, energies count from that. Rates are for one bond, by harmonic transition-state theory, with no tunnelling or back reaction. Only the molecule, M, X and X's own H vibrate, none more softly than 60 cm⁻¹. A prefactor goes with the barrier as given, and so holds the zero-point term. The rate at 1 bar is the rate once there times the chance that a molecule is there, in equilibrium with an ideal gas, and free energies have each gas at 1 bar. The film needn't last at these temperatures.", "search": "The cells have 432 such bonds. The potential searched 24 at random, and 24 more whose tops or products were their cell's lowest in a quicker look at the rest. At the random ones it found a saddle at 21 and products that didn't last at 3. Those counts aren't DFT's.", "summary_eV": {"the lowest top over the free gas": {"r²SCAN+rVV10": 0.68, "r²SCAN": 0.96, "rev-vdW-DF2": 0.58, "PBE0-D3(BJ)": 0.7, "note": "The path's stretches weren't all joined by saddles' own descents, so it may have a further hump."}, "the barrier at the bond with the lowest top": {"r²SCAN+rVV10": 1.02, "r²SCAN": 1.03, "rev-vdW-DF2": 0.85, "PBE0-D3(BJ)": 1.01, "note": "The path's stretches weren't all joined by saddles' own descents, so it may have a further hump."}, "the lowest energy of reaction": {"r²SCAN+rVV10": -0.41, "r²SCAN": -0.15, "rev-vdW-DF2": -0.27, "PBE0-D3(BJ)": -0.45}, "a typical top over the free gas": {"r²SCAN+rVV10": 1.56, "r²SCAN": 1.84, "rev-vdW-DF2": 1.5, "PBE0-D3(BJ)": 1.6, "note": "It's over 3 bonds. M and X stay bonded at 1 of them."}, "a typical barrier": {"r²SCAN+rVV10": 1.82, "r²SCAN": 1.84, "rev-vdW-DF2": 1.69, "PBE0-D3(BJ)": 1.84, "note": "It's over 3 bonds. M and X stay bonded at 1 of them."}, "a typical energy of reaction": {"r²SCAN+rVV10": 1.13, "r²SCAN": 1.41, "rev-vdW-DF2": 1.07, "PBE0-D3(BJ)": 1.15, "note": "It's over 3 bonds. M and X stay bonded at 1 of them."}}, "methods_agree_on": {"the sign of the lowest energy of reaction": true, "the sign of a typical energy of reaction": true, "the order of the bonds' tops": true, "the order of their energies of reaction": false}, "bonds": [{"cell": 1, "atoms_M_and_X": [75, 32], "chosen_for": "a low top", "outcome": "The path has 2 saddles. With the rest of the film held, the reacting atoms have no unstable vibration at the top, so their softest stands in for it, and any rate is rougher.", "over_the_free_gas_and_the_bare_film_eV": {"before the top": {"r²SCAN+rVV10": -0.34, "r²SCAN": -0.08, "rev-vdW-DF2": -0.27, "PBE0-D3(BJ)": -0.3}, "top": {"r²SCAN+rVV10": 0.68, "r²SCAN": 0.96, "rev-vdW-DF2": 0.58, "PBE0-D3(BJ)": 0.7}, "products": {"r²SCAN+rVV10": 0.57, "r²SCAN": 0.85, "rev-vdW-DF2": 0.52, "PBE0-D3(BJ)": 0.6}}, "barrier_eV": {"r²SCAN+rVV10": 1.02, "r²SCAN": 1.03, "rev-vdW-DF2": 0.85, "PBE0-D3(BJ)": 1.01}, "r²SCAN+rVV10": {"zero-point_energies_to_add_eV": {"before the top": 0.03, "top": 0.13, "products": 0.15}, "each_step's_start,_saddle_and_end_over_the_path's_start,_at_the_search's_settings,_eV": [[0.0, 0.96, 0.94], [0.91, 1.05, 0.96]], "bare_film": {"M's_neighbours_Å": "O 1.62, O 1.62, O 1.63, O 1.64", "X's_neighbours_Å": "Si 1.62, Si 1.63", "angles_at_X_from_M_degrees": [128], "distances_Å": {"M–X": 1.62}, "Bader_charges": {"M": 3.26, "X": -1.62}, "gap_at_Γ_eV": {"r²SCAN+rVV10": 6.27, "PBE0-D3(BJ)": 8.3}}, "before the top": {"distances_Å": {"M–X": 1.63, "M–Y": 3.49, "Y–H": 1.28, "X–H": 2.48}, "Bader_charges": {"M": 3.26, "X": -1.62, "Y": -0.32, "H": 0.33}, "Y's_neighbours_Å": "H 1.28", "gap_at_Γ_eV": {"r²SCAN+rVV10": 6.01, "PBE0-D3(BJ)": 7.84}}, "top": {"distances_Å": {"M–X": 2.37, "M–Y": 2.1, "Y–H": 2.52, "X–H": 0.98}, "Bader_charges": {"M": 3.17, "X": -1.49, "Y": -0.73, "H": 0.68}, "gap_at_Γ_eV": {"r²SCAN+rVV10": 5.47, "PBE0-D3(BJ)": 7.33}}, "products": {"distances_Å": {"M–X": 2.75, "M–Y": 2.04, "Y–H": 2.79, "X–H": 0.97}, "Bader_charges": {"M": 3.19, "X": -1.48, "Y": -0.74, "H": 0.67}, "Y's_neighbours_Å": "Si 2.04", "gap_at_Γ_eV": {"r²SCAN+rVV10": 5.54, "PBE0-D3(BJ)": 7.46}}, "atoms_about_M_at_the_top_Å": "Si(M) 0.00 0.00 0.00; O 1.28 -0.52 0.85; O 0.33 1.23 -1.02; O -0.89 0.73 1.21; Cl(Y) 0.06 -1.50 -1.46; O(X) -2.12 -1.05 0.06; H(H) -1.97 -2.01 -0.05; Si 1.09 2.65 -0.84; Si -3.61 -0.46 -0.27; O -3.42 1.09 -0.64; O -1.88 -3.77 0.46; O -4.20 -1.34 -1.49; O -3.20 -2.47 2.32; O -4.54 -0.60 1.05; Si -2.46 -3.85 2.01; O -1.99 -4.10 -2.16; Si -2.18 -4.83 -0.76", "rates": {"25 °C": {"log10_prefactor_per_s": 9.6, "log10_rate_once_there_per_s": -7.7, "log10_rate_at_1_bar_per_s": -8.7, "its_range_over_the_methods": [-13.3, -6.9], "free_energy_of_reaction_eV": 1.15}, "400 °C": {"log10_prefactor_per_s": 10.2, "log10_rate_once_there_per_s": 2.5, "log10_rate_at_1_bar_per_s": -1.1, "its_range_over_the_methods": [-3.2, -0.3], "free_energy_of_reaction_eV": 1.72}, "900 °C": {"log10_prefactor_per_s": 10.3, "log10_rate_once_there_per_s": 5.9, "log10_rate_at_1_bar_per_s": 1.6, "its_range_over_the_methods": [0.4, 2.0], "free_energy_of_reaction_eV": 2.46}}}, "doubts": ["Some of these results are doubtful; see the notes after them."], "notes_on_the_results": {"doubts": ["The path's stretches weren't all joined by saddles' own descents, so it may have a further hump."]}}, {"cell": 1, "atoms_M_and_X": [86, 15], "chosen_for": "being typical", "outcome": "The path has one saddle.", "over_the_free_gas_and_the_bare_film_eV": {"before the top": {"r²SCAN+rVV10": -0.37, "r²SCAN": -0.1, "rev-vdW-DF2": -0.27, "PBE0-D3(BJ)": -0.34}, "top": {"r²SCAN+rVV10": 1.65, "r²SCAN": 1.95, "rev-vdW-DF2": 1.54, "PBE0-D3(BJ)": 1.73}, "products": {"r²SCAN+rVV10": 1.19, "r²SCAN": 1.49, "rev-vdW-DF2": 1.06, "PBE0-D3(BJ)": 1.26}}, "barrier_eV": {"r²SCAN+rVV10": 2.01, "r²SCAN": 2.05, "rev-vdW-DF2": 1.81, "PBE0-D3(BJ)": 2.07}, "r²SCAN+rVV10": {"zero-point_energies_to_add_eV": {"before the top": 0.06, "top": 0.09, "products": 0.14}, "top's_imaginary_wavenumber_with_the_rest_of_the_film_held_per_cm": 31, "bare_film": {"M's_neighbours_Å": "O 1.61, O 1.62, O 1.62, O 1.63", "X's_neighbours_Å": "Si 1.62, Si 1.62", "angles_at_X_from_M_degrees": [142], "distances_Å": {"M–X": 1.62}, "Bader_charges": {"M": 3.25, "X": -1.64}, "gap_at_Γ_eV": {"r²SCAN+rVV10": 6.27, "PBE0-D3(BJ)": 8.3}}, "before the top": {"distances_Å": {"M–X": 1.61, "M–Y": 3.85, "Y–H": 1.29, "X–H": 2.82}, "Bader_charges": {"M": 3.25, "X": -1.64, "Y": -0.35, "H": 0.34}, "Y's_neighbours_Å": "H 1.29", "gap_at_Γ_eV": {"r²SCAN+rVV10": 5.94, "PBE0-D3(BJ)": 7.76}}, "top": {"distances_Å": {"M–X": 1.91, "M–Y": 2.39, "Y–H": 1.82, "X–H": 1.03}, "Bader_charges": {"M": 3.18, "X": -1.52, "Y": -0.69, "H": 0.63}, "gap_at_Γ_eV": {"r²SCAN+rVV10": 5.31, "PBE0-D3(BJ)": 7.12}}, "products": {"distances_Å": {"M–X": 3.24, "M–Y": 2.02, "Y–H": 3.01, "X–H": 0.97}, "Bader_charges": {"M": 3.17, "X": -1.48, "Y": -0.74, "H": 0.66}, "Y's_neighbours_Å": "Si 2.02", "gap_at_Γ_eV": {"r²SCAN+rVV10": 5.9, "PBE0-D3(BJ)": 7.8}}, "atoms_about_M_at_the_top_Å": "Si(M) 0.00 0.00 0.00; O 0.17 1.56 0.38; O -0.08 -0.84 1.40; O 1.47 -0.61 -0.53; O(X) -0.55 -0.11 -1.82; H(H) -1.46 -0.50 -1.53; Cl(Y) -2.38 -0.26 0.02; Si 0.19 -2.44 1.44; Si 1.14 2.73 -0.21; Si -0.97 1.06 -2.97; O -1.83 2.15 -2.19; O 0.37 1.64 -3.61; O -1.85 0.35 -4.08", "rates": {"25 °C": {"log10_prefactor_per_s": 11.4, "log10_rate_once_there_per_s": -22.6, "log10_rate_at_1_bar_per_s": -24.0, "its_range_over_the_methods": [-29.1, -22.1], "free_energy_of_reaction_eV": 1.76}, "400 °C": {"log10_prefactor_per_s": 11.6, "log10_rate_once_there_per_s": -3.5, "log10_rate_at_1_bar_per_s": -7.8, "its_range_over_the_methods": [-10.0, -7.0], "free_energy_of_reaction_eV": 2.34}, "900 °C": {"log10_prefactor_per_s": 11.6, "log10_rate_once_there_per_s": 2.9, "log10_rate_at_1_bar_per_s": -2.2, "its_range_over_the_methods": [-3.5, -1.7], "free_energy_of_reaction_eV": 3.07}}}}, {"cell": 2, "atoms_M_and_X": [95, 58], "chosen_for": "a low top", "outcome": "The path has 2 saddles. The barrier counts from another minimum of the molecule's, which lies 0.02 eV under the path's start. With the rest of the film held, the reacting atoms have no unstable vibration at the top, so their softest stands in for it, and any rate is rougher.", "over_the_free_gas_and_the_bare_film_eV": {"before the top": {"r²SCAN+rVV10": -0.47, "r²SCAN": -0.23, "rev-vdW-DF2": -0.46, "PBE0-D3(BJ)": -0.46}, "top": {"r²SCAN+rVV10": 0.72, "r²SCAN": 0.97, "rev-vdW-DF2": 0.71, "PBE0-D3(BJ)": 0.76}, "products": {"r²SCAN+rVV10": 0.37, "r²SCAN": 0.63, "rev-vdW-DF2": 0.36, "PBE0-D3(BJ)": 0.4}}, "barrier_eV": {"r²SCAN+rVV10": 1.18, "r²SCAN": 1.2, "rev-vdW-DF2": 1.16, "PBE0-D3(BJ)": 1.21}, "r²SCAN+rVV10": {"zero-point_energies_to_add_eV": {"before the top": 0.04, "top": 0.08, "products": 0.12}, "each_step's_start,_saddle_and_end_over_the_path's_start,_at_the_search's_settings,_eV": [[0.0, 1.17, 1.16], [1.16, 1.17, 0.85]], "bare_film": {"M's_neighbours_Å": "O 1.61, O 1.63, O 1.63, O 1.63", "X's_neighbours_Å": "Si 1.63, Si 1.63", "angles_at_X_from_M_degrees": [122], "distances_Å": {"M–X": 1.63}, "Bader_charges": {"M": 3.25, "X": -1.62}, "gap_at_Γ_eV": {"r²SCAN+rVV10": 6.22, "PBE0-D3(BJ)": 8.25}}, "before the top": {"distances_Å": {"M–X": 1.63, "M–Y": 4.09, "Y–H": 1.29, "X–H": 3.2}, "Bader_charges": {"M": 3.25, "X": -1.63, "Y": -0.34, "H": 0.34}, "Y's_neighbours_Å": "H 1.29", "gap_at_Γ_eV": {"r²SCAN+rVV10": 6.16, "PBE0-D3(BJ)": 7.98}}, "top": {"distances_Å": {"M–X": 1.82, "M–Y": 2.46, "Y–H": 1.86, "X–H": 1.04}, "Bader_charges": {"M": 3.2, "X": -1.55, "Y": -0.71, "H": 0.66}, "gap_at_Γ_eV": {"r²SCAN+rVV10": 5.15, "PBE0-D3(BJ)": 6.94}}, "products": {"distances_Å": {"M–X": 3.28, "M–Y": 2.05, "Y–H": 2.52, "X–H": 0.96}, "Bader_charges": {"M": 3.19, "X": -1.46, "Y": -0.75, "H": 0.66}, "Y's_neighbours_Å": "Si 2.05", "gap_at_Γ_eV": {"r²SCAN+rVV10": 6.13, "PBE0-D3(BJ)": 8.07}}, "atoms_about_M_at_the_top_Å": "Si(M) 0.00 0.00 0.00; O 1.20 0.55 0.94; O -1.52 0.61 -0.02; O -0.42 -1.37 0.84; O(X) 0.72 -0.90 -1.41; H(H) 0.94 -0.06 -1.97; Cl(Y) 0.53 1.73 -1.66; Si -2.17 1.51 1.15; Si -0.13 -2.19 -2.14; O -0.34 -3.19 -0.90; O -1.45 -1.43 -2.69; O 3.43 0.46 -0.45; O 0.65 -2.93 -3.33; O -0.09 -0.13 -4.50", "rates": {"25 °C": {"log10_prefactor_per_s": 10.9, "log10_rate_once_there_per_s": -9.1, "log10_rate_at_1_bar_per_s": -9.1, "its_range_over_the_methods": [-12.5, -8.8], "free_energy_of_reaction_eV": 0.91}, "400 °C": {"log10_prefactor_per_s": 11.1, "log10_rate_once_there_per_s": 2.2, "log10_rate_at_1_bar_per_s": -0.8, "its_range_over_the_methods": [-2.7, -0.7], "free_energy_of_reaction_eV": 1.44}, "900 °C": {"log10_prefactor_per_s": 11.1, "log10_rate_once_there_per_s": 6.0, "log10_rate_at_1_bar_per_s": 1.9, "its_range_over_the_methods": [0.8, 1.9], "free_energy_of_reaction_eV": 2.11}}}}, {"cell": 2, "atoms_M_and_X": [101, 24], "chosen_for": "being typical", "outcome": "The path has one saddle. M and X stay bonded in the products.", "over_the_free_gas_and_the_bare_film_eV": {"before the top": {"r²SCAN+rVV10": -0.43, "r²SCAN": -0.19, "rev-vdW-DF2": -0.44, "PBE0-D3(BJ)": -0.43}, "top": {"r²SCAN+rVV10": 1.53, "r²SCAN": 1.81, "rev-vdW-DF2": 1.51, "PBE0-D3(BJ)": 1.56}, "products": {"r²SCAN+rVV10": 1.16, "r²SCAN": 1.44, "rev-vdW-DF2": 1.13, "PBE0-D3(BJ)": 1.18}}, "barrier_eV": {"r²SCAN+rVV10": 1.96, "r²SCAN": 2.0, "rev-vdW-DF2": 1.94, "PBE0-D3(BJ)": 2.0}, "r²SCAN+rVV10": {"zero-point_energies_to_add_eV": {"before the top": 0.03, "top": 0.12, "products": 0.14}, "top's_imaginary_wavenumber_with_the_rest_of_the_film_held_per_cm": 150, "bare_film": {"M's_neighbours_Å": "O 1.61, O 1.61, O 1.62, O 1.64", "X's_neighbours_Å": "Si 1.61, Si 1.62", "angles_at_X_from_M_degrees": [140], "distances_Å": {"M–X": 1.62}, "Bader_charges": {"M": 3.27, "X": -1.63}, "gap_at_Γ_eV": {"r²SCAN+rVV10": 6.22, "PBE0-D3(BJ)": 8.25}}, "before the top": {"distances_Å": {"M–X": 1.63, "M–Y": 4.14, "Y–H": 1.29, "X–H": 3.12}, "Bader_charges": {"M": 3.26, "X": -1.63, "Y": -0.32, "H": 0.32}, "Y's_neighbours_Å": "H 1.29", "gap_at_Γ_eV": {"r²SCAN+rVV10": 6.21, "PBE0-D3(BJ)": 8.06}}, "top": {"distances_Å": {"M–X": 1.92, "M–Y": 2.3, "Y–H": 2.35, "X–H": 0.98}, "Bader_charges": {"M": 3.19, "X": -1.5, "Y": -0.75, "H": 0.66}, "gap_at_Γ_eV": {"r²SCAN+rVV10": 4.97, "PBE0-D3(BJ)": 6.79}}, "products": {"distances_Å": {"M–X": 1.89, "M–Y": 2.2, "Y–H": 3.63, "X–H": 0.98}, "Bader_charges": {"M": 3.2, "X": -1.5, "Y": -0.75, "H": 0.68}, "Y's_neighbours_Å": "Si 2.20", "gap_at_Γ_eV": {"r²SCAN+rVV10": 5.17, "PBE0-D3(BJ)": 7.0}}, "atoms_about_M_at_the_top_Å": "Si(M) 0.00 0.00 0.00; O -0.91 0.37 1.28; O 0.92 1.37 -0.29; O 1.34 -0.97 0.28; O(X) -1.16 0.54 -1.43; H(H) -1.03 -0.24 -2.00; Cl(Y) -1.15 -1.95 -0.39; O 1.03 -0.60 -2.21; Si 1.94 -1.45 -1.13; Si -0.69 0.70 2.83; Si -2.80 0.89 -1.50; O -3.67 0.06 -0.48; O -2.84 2.45 -1.09; Si 0.69 -1.16 -3.72; O -3.21 0.40 -2.97; O -0.25 -2.46 -3.72; O -0.06 0.05 -4.51", "rates": {"25 °C": {"log10_prefactor_per_s": 9.9, "log10_rate_once_there_per_s": -23.3, "log10_rate_at_1_bar_per_s": -23.3, "its_range_over_the_methods": [-27.3, -23.1], "free_energy_of_reaction_eV": 1.74}, "400 °C": {"log10_prefactor_per_s": 10.5, "log10_rate_once_there_per_s": -4.2, "log10_rate_at_1_bar_per_s": -7.1, "its_range_over_the_methods": [-9.2, -6.9], "free_energy_of_reaction_eV": 2.31}, "900 °C": {"log10_prefactor_per_s": 10.6, "log10_rate_once_there_per_s": 2.2, "log10_rate_at_1_bar_per_s": -1.7, "its_range_over_the_methods": [-2.9, -1.6], "free_energy_of_reaction_eV": 3.05}}}}, {"cell": 3, "atoms_M_and_X": [93, 42], "chosen_for": "low products", "outcome": "The path has one saddle.", "over_the_free_gas_and_the_bare_film_eV": {"before the top": {"r²SCAN+rVV10": -0.47, "r²SCAN": -0.22, "rev-vdW-DF2": -0.42, "PBE0-D3(BJ)": -0.45}, "top": {"r²SCAN+rVV10": 0.91, "r²SCAN": 1.19, "rev-vdW-DF2": 0.91, "PBE0-D3(BJ)": 0.99}, "products": {"r²SCAN+rVV10": -0.41, "r²SCAN": -0.15, "rev-vdW-DF2": -0.27, "PBE0-D3(BJ)": -0.45}}, "barrier_eV": {"r²SCAN+rVV10": 1.38, "r²SCAN": 1.41, "rev-vdW-DF2": 1.34, "PBE0-D3(BJ)": 1.44}, "r²SCAN+rVV10": {"zero-point_energies_to_add_eV": {"before the top": 0.05, "top": 0.03, "products": 0.13}, "top's_imaginary_wavenumber_with_the_rest_of_the_film_held_per_cm": 206, "bare_film": {"M's_neighbours_Å": "O 1.60, O 1.60, O 1.62, O 1.63", "X's_neighbours_Å": "Si 1.62, Si 1.63", "angles_at_X_from_M_degrees": [143], "distances_Å": {"M–X": 1.63}, "Bader_charges": {"M": 3.27, "X": -1.62}, "gap_at_Γ_eV": {"r²SCAN+rVV10": 6.23, "PBE0-D3(BJ)": 8.24}}, "before the top": {"distances_Å": {"M–X": 1.63, "M–Y": 4.04, "Y–H": 1.29, "X–H": 2.74}, "Bader_charges": {"M": 3.27, "X": -1.63, "Y": -0.34, "H": 0.34}, "Y's_neighbours_Å": "H 1.29", "gap_at_Γ_eV": {"r²SCAN+rVV10": 6.05, "PBE0-D3(BJ)": 7.86}}, "top": {"distances_Å": {"M–X": 1.82, "M–Y": 2.65, "Y–H": 1.64, "X–H": 1.12}, "Bader_charges": {"M": 3.2, "X": -1.54, "Y": -0.64, "H": 0.59}, "gap_at_Γ_eV": {"r²SCAN+rVV10": 5.31, "PBE0-D3(BJ)": 7.07}}, "products": {"distances_Å": {"M–X": 2.9, "M–Y": 2.03, "Y–H": 2.93, "X–H": 0.97}, "Bader_charges": {"M": 3.2, "X": -1.45, "Y": -0.75, "H": 0.66}, "Y's_neighbours_Å": "Si 2.03", "gap_at_Γ_eV": {"r²SCAN+rVV10": 6.0, "PBE0-D3(BJ)": 7.88}}, "atoms_about_M_at_the_top_Å": "Si(M) 0.00 0.00 0.00; O 0.56 -1.26 -0.83; O 1.17 0.86 0.70; O -0.72 -0.66 1.30; O(X) -0.10 1.19 -1.37; H(H) -1.20 1.03 -1.49; Cl(Y) -2.51 0.45 -0.69; Si 0.26 2.80 -1.66; O 1.26 3.42 -0.59; O -1.20 3.49 -1.59; O -2.38 -1.21 -3.15; O 0.90 3.03 -3.14; O -1.43 0.87 -4.37", "rates": {"25 °C": {"log10_prefactor_per_s": 12.1, "log10_rate_once_there_per_s": -11.3, "log10_rate_at_1_bar_per_s": -11.4, "its_range_over_the_methods": [-15.3, -10.9], "free_energy_of_reaction_eV": 0.16}, "400 °C": {"log10_prefactor_per_s": 11.8, "log10_rate_once_there_per_s": 1.4, "log10_rate_at_1_bar_per_s": -1.9, "its_range_over_the_methods": [-4.0, -1.9], "free_energy_of_reaction_eV": 0.72}, "900 °C": {"log10_prefactor_per_s": 11.6, "log10_rate_once_there_per_s": 5.7, "log10_rate_at_1_bar_per_s": 1.2, "its_range_over_the_methods": [0.0, 1.2], "free_energy_of_reaction_eV": 1.43}}}}, {"cell": 3, "atoms_M_and_X": [101, 16], "chosen_for": "being typical", "outcome": "The path has one saddle. With the rest of the film held, the reacting atoms have no unstable vibration at the top, so their softest stands in for it, and any rate is rougher.", "over_the_free_gas_and_the_bare_film_eV": {"before the top": {"r²SCAN+rVV10": 0.01, "r²SCAN": 0.29, "rev-vdW-DF2": 0.16, "PBE0-D3(BJ)": 0.06}, "top": {"r²SCAN+rVV10": 1.5, "r²SCAN": 1.77, "rev-vdW-DF2": 1.47, "PBE0-D3(BJ)": 1.52}, "products": {"r²SCAN+rVV10": 1.03, "r²SCAN": 1.29, "rev-vdW-DF2": 1.02, "PBE0-D3(BJ)": 1.03}}, "barrier_eV": {"r²SCAN+rVV10": 1.5, "r²SCAN": 1.48, "rev-vdW-DF2": 1.31, "PBE0-D3(BJ)": 1.46}, "r²SCAN+rVV10": {"zero-point_energies_to_add_eV": {"before the top": 0.06, "top": 0.12, "products": 0.14}, "bare_film": {"M's_neighbours_Å": "O 1.59, O 1.60, O 1.61, O 1.63", "X's_neighbours_Å": "Si 1.61, Si 1.61", "angles_at_X_from_M_degrees": [158], "distances_Å": {"M–X": 1.61}, "Bader_charges": {"M": 3.27, "X": -1.64}, "gap_at_Γ_eV": {"r²SCAN+rVV10": 6.23, "PBE0-D3(BJ)": 8.24}}, "before the top": {"distances_Å": {"M–X": 1.61, "M–Y": 3.54, "Y–H": 1.29, "X–H": 2.69}, "Bader_charges": {"M": 3.27, "X": -1.64, "Y": -0.34, "H": 0.34}, "Y's_neighbours_Å": "H 1.29", "gap_at_Γ_eV": {"r²SCAN+rVV10": 6.06, "PBE0-D3(BJ)": 7.9}}, "top": {"distances_Å": {"M–X": 1.94, "M–Y": 2.23, "Y–H": 2.03, "X–H": 0.99}, "Bader_charges": {"M": 3.19, "X": -1.5, "Y": -0.73, "H": 0.66}, "gap_at_Γ_eV": {"r²SCAN+rVV10": 5.49, "PBE0-D3(BJ)": 7.33}}, "products": {"distances_Å": {"M–X": 3.27, "M–Y": 2.04, "Y–H": 2.36, "X–H": 0.96}, "Bader_charges": {"M": 3.19, "X": -1.45, "Y": -0.76, "H": 0.65}, "Y's_neighbours_Å": "Si 2.04", "gap_at_Γ_eV": {"r²SCAN+rVV10": 6.05, "PBE0-D3(BJ)": 7.99}}, "atoms_about_M_at_the_top_Å": "Si(M) 0.00 0.00 0.00; O 0.74 -0.40 -1.37; O 0.18 -1.22 1.07; O 1.04 1.04 0.81; O(X) -0.85 1.56 -0.78; Cl(Y) -2.03 -0.76 -0.52; H(H) -1.52 1.04 -1.30; Si 2.58 1.38 0.42; Si -0.54 -1.69 2.40; Si -1.54 3.04 -0.34; O -1.16 3.37 1.19; O -3.13 2.77 -0.47; O -0.84 4.10 -1.35", "rates": {"25 °C": {"log10_prefactor_per_s": 11.2, "log10_rate_once_there_per_s": -14.1, "log10_rate_at_1_bar_per_s": -22.4, "its_range_over_the_methods": [-26.8, -21.8], "free_energy_of_reaction_eV": 1.61}, "400 °C": {"log10_prefactor_per_s": 11.6, "log10_rate_once_there_per_s": 0.4, "log10_rate_at_1_bar_per_s": -7.2, "its_range_over_the_methods": [-9.2, -7.0], "free_energy_of_reaction_eV": 2.19}, "900 °C": {"log10_prefactor_per_s": 11.7, "log10_rate_once_there_per_s": 5.3, "log10_rate_at_1_bar_per_s": -2.0, "its_range_over_the_methods": [-3.1, -1.8], "free_energy_of_reaction_eV": 2.92}}}}], "run_times": ["r²SCAN+rVV10 relaxation of the film alone, in VASP, 3 runs (108 atoms): 171 to 280 s each on 16 vCPUs (AMD EPYC, Intel Xeon).", "a search for the reaction's paths with the learned potential PET-MAD and D3(BJ), 3 runs (110 atoms): 3,326 to 4,658 s each on 8 vCPUs (AMD EPYC, Intel Xeon).", "r²SCAN+rVV10 search for the saddle and its two sides, in VASP, with the learned potential PET-MAD choosing the steps, 6 runs (110 atoms): 1,395 to 3,241 s each on 16 vCPUs (AMD EPYC, Intel Xeon).", "r²SCAN+rVV10 relaxation of the products, in VASP, with the learned potential PET-MAD choosing the steps, 6 runs (110 atoms): 150 to 250 s each on 16 vCPUs (AMD EPYC, Intel Xeon).", "single points in r²SCAN+rVV10, then rev-vdW-DF2, then r²SCAN, then PBE0-D3(BJ), in VASP, 22 runs (2 to 110 atoms): 176 to 1,913 s each on 16 vCPUs (AMD EPYC, Intel Xeon).", "r²SCAN+rVV10 vibrations of the reacting atoms, by finite differences, in VASP, 24 runs (108 to 110 atoms): 556 to 2,014 s each on 16 vCPUs (AMD EPYC, Intel Xeon).", "r²SCAN+rVV10 single points with no spin, opposed spins and as a triplet, in VASP, 12 runs (110 atoms): 480 to 1,409 s each on 16 vCPUs (AMD EPYC, Intel Xeon).", "r²SCAN+rVV10 relaxation of the film once the gas is taken out, in VASP, with the learned potential PET-MAD choosing the steps, 6 runs (108 atoms): 197 to 346 s each on 16 vCPUs (AMD EPYC, Intel Xeon).", "r²SCAN+rVV10 relaxation and vibrations of the free gas, in VASP (2 atoms): 303 s on 16 vCPUs (Intel Xeon)."]}